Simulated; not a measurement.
{"formula": "Ru2MnAl", "space_group": "Fm-3m", "property": "surface energy and work function", "of": {"face": "(1 1 1)", "terminations": ["Mn, with Ru at 0.86 Å beneath it as cut", "Ru, with Al at 0.86 Å beneath it as cut"]}, "method": {"name": "r²SCAN on a slab", "program": "dft", "known_error": "In our r²SCAN tests on four faces of Fe and Ni, work functions were 0.25 to 1.0 eV too low, and Fe's mean surface energy matched measurement; other magnets' are untested."}, "notes": ["The slab was started in the crystal's magnetic order, and no other was tried at the face.", "The surface stress is rough: in our test on one face of a metal, it went from 0.8 to 1.9 N/m with the mesh and the thickness.", "The moments are sizes, for each element's outermost atoms, however deep those lie. Each is within a sphere whose radius is about 0.4 of its atom's shortest bond, so a change in that bond at the face changes the value by that alone.", "The cut breaks 26.1 Ru–Mn (2.57 to 2.58 Å), 19.6 Mn–Al (2.97 Å), 19.6 Ru–Ru (2.97 Å) and 13.0 Ru–Al (2.57 Å) bonds per nm², for the two new faces together.", "The slab's two sides differ, so its energy and stress are their means, and any pair of numbers is in the order of the terminations.", "The slab is bare and stoichiometric. A learned potential (PET-OMat) chose its cut and starting positions, from which r²SCAN relaxed it, with its middle held. A reconstruction may have been missed, and no other thickness was tried.", "The remaining notes are on the crystal's structure and ground state.", "r²SCAN can give a metal moments that are too large, or that the real one lacks, and can choose the wrong order."], "structure": {"cell": {"a": 5.946}, "sites": [["Ru", "8c", 0.25, 0.25, 0.25], ["Mn", "4a", 0, 0, 0], ["Al", "4b", 0.5, 0.5, 0.5]], "relaxed_in": "r²SCAN", "starting_structure": "a calculated one from the Open Quantum Materials Database", "slab": {"atoms": 16, "thickness_A": 13.7, "surface_cell": {"a": 4.21, "b": 4.21, "gamma": 120.0}}}, "values": {"mean_surface_energy_J_per_m2": 3.03, "work_function_eV": [4.08, 4.17], "mean_tensile_surface_stress_averaged_over_directions_N_per_m": 1.0, "outer_atoms_move_out_from_slab_middle_A": [{"Mn": 0.01}, {"Ru": -0.19}], "moment_within_spheres_of_topmost_atoms_μB": [{"Mn": 4.06}, {"Mn": 2.99}], "their_moment_within_spheres_in_the_crystal_μB": [{"Mn": 2.97}, {"Mn": 2.97}]}, "ground_state": {"method": "r²SCAN", "program": "dft", "energy_above_hull_meV_per_atom": 0, "magnetic_order": "antiferromagnetic"}, "notes_on_the_results": {"notes": ["Another cut of this face gives 3.05 J/m², as the mean of its two sides.", "Another cut of this face gives 3.0 J/m²."]}, "run_times": {"this_property": ["The learned potential PET-OMat, first guess at the structure, which DFT may not use (8 atoms): 9 s on 4 vCPUs (Intel Xeon).", "The learned potential PET-OMat, screening and relaxations of candidate slabs, 3 runs (at most 96 atoms): from 28 s (1 face) to 73 s (7 faces) on 16 vCPUs (AMD EPYC), summing to 2.2 min.", "r²SCAN relaxation in a fixed cell, 5 runs (spin-polarised, cell with vacuum): from 31 s (40 atoms, 25 k-points, 5 steps) to 4.6 min (32 atoms, 45 k-points, 7 steps) on 16 vCPUs (Intel Xeon), summing to 9.0 min.", "r²SCAN single point, 9 runs (spin-polarised): from 22 s (16 atoms, 169 k-points, cell with vacuum) to 3.9 min (32 atoms, 104 k-points, cell with vacuum) on 16 vCPUs (Intel Xeon), summing to 15 min.", "Together these used 6.9 vCPU-hours.", "These runs were for 5 cuts of its faces together."]}}